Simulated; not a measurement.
{"formula": "Cr2Ir3Zn", "space_group": "P4/mmm", "property": "Mössbauer parameters", "of": {"nucleus": "193Ir"}, "method": {"name": "r²SCAN", "program": "dft", "known_error": "These runs use the DFT code's usual PAW data, as the ground state did."}, "notes": ["The hyperfine field rests on the calculated magnetic order, leaves out its orbital and dipolar parts, which can be as large, and isn't given as a value. It has hardly been tested at this nucleus, and may be several times off.", "Spin–orbit coupling is left out, which can move the gradients at and beside Ir. In our tests it moved some heavy elements' by next to nothing, and Bi's in Bi₂Se₃ by over half.", "The gradients are those of the magnetic state, whose order, uneven filling of the orbitals or slight distortion can give a site a gradient or an asymmetry that the structure's symmetry forbids.", "The remaining notes are on the crystal's structure and ground state.", "r²SCAN puts the magnetic metals Cr, Fe and Co too low in energy beside many of their compounds, so one that has been made can seem unstable, most of all where that element is among its competing phases.", "r²SCAN can give a metal moments that are too large, or that the real one lacks, and can choose the wrong order."], "values": {"sites": {"Ir1": {"isomer_shift_mm_per_s": 1.05, "quadrupole_splitting_mm_per_s": 2.67, "Vzz_1e21_V_per_m2": 17.3, "asymmetry": 0, "Vzz_axis": "along c", "contact_hyperfine_field_T": null}, "Ir2": {"isomer_shift_mm_per_s": 0.55, "quadrupole_splitting_mm_per_s": 2.56, "Vzz_1e21_V_per_m2": 16.6, "asymmetry": 0, "Vzz_axis": "along c", "contact_hyperfine_field_T": null}}, "mean_isomer_shift_mm_per_s": 0.71}, "structure": {"cell": {"a": 2.754, "c": 10.744}, "sites": [["Cr", "2g", 0, 0, 0.1701], ["Ir", "1c", 0.5, 0.5, 0], ["Ir", "2h", 0.5, 0.5, 0.3301], ["Zn", "1b", 0, 0, 0.5]], "relaxed_in": "r²SCAN", "starting_structure": "a calculated one from the Alexandria database"}, "ground_state": {"method": "r²SCAN", "program": "dft", "energy_above_hull_meV_per_atom": 18, "magnetic_order": "antiferromagnetic"}, "notes_on_the_results": {"notes": ["The parameters are for atoms at rest. Velocities are for the γ ray of 73 keV. The splitting has the sign of eQVzz, for the ground level's tabulated quadrupole moment Q of +751 mb (Stone, IAEA, INDC(NDS)-0833, 2021). A site's number counts its element's sites in the structure's order.", "At Ir1 the calculation gives a contact hyperfine field of zero.", "At Ir2 the calculation gives a contact hyperfine field of zero.", "By Löwdin's projections in the DFT code, Ir1's d orbitals hold 7.97 electrons, and dxy + dx²−y² − (dxz + dyz)/2 − dz² is −0.10, with z along the axis of Vzz; Ir2's d orbitals hold 8.14 electrons, and dxy + dx²−y² − (dxz + dyz)/2 − dz² is −0.10, with z along the axis of Vzz. These counts move charge from anions to cations, so they compare only between sites with like neighbours, and to about 0.03 electron. A positive imbalance makes Vzz more positive, but uneven p orbitals, which aren't counted, often outweigh it.", "The isomer shift is against Ir metal, from the density at the nucleus by a straight line that is fitted to the measured shifts of 7 sites. So few sites make the known error itself unsure, and five of them are complex ions, which we calculated in salts of our own choice."]}, "run_times": {"this_property": ["r²SCAN single point with electric field gradients (12 atoms, 1,152 k-points, spin-polarised): 2.7 min on 4 vCPUs (Intel Xeon).", "r²SCAN single point with electric field gradients on a coarser k-mesh as a check (12 atoms, 675 k-points, spin-polarised): 2.5 min on 4 vCPUs (Intel Xeon).", "r²SCAN single point (12 atoms, 784 k-points, spin-polarised): 28 s on 16 vCPUs (AMD EPYC).", "Together these used 28 vCPU-minutes."]}}